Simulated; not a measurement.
{"formula": "MgZnIn", "space_group": "P6_3/mmc", "property": "optical response and colour of a metal", "method": {"name": "r²SCAN", "program": "dft", "known_error": "In our tests on 21 metals, its reflectance near 633 nm missed the measured one by 4 percentage points in the median, but by 19 to 28 in copper, TiN and AuAl₂, and in an earlier test by 38 in VN."}, "notes": ["The spectrum is that of independent particles, without local fields or spin–orbit coupling. The free electrons' damping isn't calculated, but taken as 0.1 eV. The transitions between bands are smeared by 0.1 eV, and their lifetimes, which would smooth peaks and dips, are left out.", "A reflectance is a flat surface's at normal incidence, and the colour is that of its mirror reflection in daylight. They and ε are means over polarisations. The film is free-standing and has that mean ε, and the sunlight is AM1.5G. The sphere is far smaller than the wavelength, and a value for a range is a mean over photon energy. The dip is the lowest clear local minimum from 390 to 750 nm, and its place is only rough.", "The lowest plasmon is taken as the first energy at which ε₁ rises through zero with an ε₂ under 2, or under 5 if that zero is sharp. The strongest peak of energy loss can lie far higher. Over 8 eV ε₁ often grazes zero, so the plasmon can be many eV wide, and another zero could have counted. Its energy hasn't been tested against measurement."], "structure": {"cell": {"a": 4.702, "c": 12.605}, "sites": [["Mg", "2a", 0, 0, 0], ["Mg", "2b", 0, 0, 0.25], ["Zn", "4f", "1/3", "2/3", 0.1462], ["In", "4f", "1/3", "2/3", 0.6051]], "relaxed_in": "r²SCAN", "starting_structure": "a calculated one from the Alexandria database"}, "values": {"unscreened_plasma_energy_of_free_electrons_eV": 7.26, "least_unscreened_plasma_energy_over_polarisations_eV": 5.67, "polarisation_of_plasmon_and_onset": "across c", "lowest_plasmon_eV": 11.62, "interband_onset_eV": null, "reflectance_percent": {"450 nm": 85, "550 nm": 83, "633 nm": 85, "650 nm": 85}, "permittivity_at_633_nm": {"ε1": -35, "ε2": 21}, "dip_in_reflectance": {"wavelength_nm": 520, "reflectance_percent": 81}, "interband_ε2": {"0.5 eV": 173, "0.75 eV": 118, "1 eV": 72, "1.25 eV": 61, "1.5 eV": 39, "2 eV": 19, "3 eV": 7.0, "5 eV": 1.3}, "plasmonic_quality_−ε1/ε2_at_633_nm": 1.7, "colour_CIELAB": {"L*": 93, "a*": 2, "b*": -1, "C*": 2}, "sunlight_absorbed_by_an_opaque_piece_percent": 15, "daylight_through_a_10_nm_film_percent": 15, "width_of_hyperbolic_range_eV": 0.0, "absorption_of_a_small_sphere_in_water_um2_per_um3": {"400 to 700 nm": 5.7, "700 to 1350 nm": 1.3}, "mean_interband_ε2_from_800_to_2500_nm": 91}, "ground_state": {"method": "r²SCAN", "program": "dft", "energy_above_hull_meV_per_atom": 93, "magnetic_order": "none"}, "notes_on_the_results": {"notes": ["The free electrons' plasma energy is 7.26 eV (7.9 across c and 5.7 along c). The plasmon is given for light polarised across c, where the crystal conducts best. With the transitions between bands, the lowest plasmon lies at 11.62 eV, where that polarisation's ε₁ rises through zero and ε₂, with the free electrons' part, is 0.26.", "Up to 8 eV, the mean ε₂ of the transitions between bands has a local peak of 191 at 0.6 eV. For light polarised across c, the ε₂ of the transitions between bands is already over 1 at 0.3 eV, the lowest energy that is looked at, so no onset is given. A clear window, in which it stays under 1 just above the plasmon, is looked for only where the plasmon lies under 5 eV.", "At 633 nm, depending on the polarisation, it reflects 86% across c and 82% along c, a contrast of 3 points by the unrounded values.", "The absorption of a small sphere of it in water has no strong, clear peak between 0.5 and 5 eV, but rises to 94 μm² per μm³ by 5 eV. The sphere's plasmon needs ε₁ near −3.5 and a small ε₂.", "From 0.38 eV to 0.53 eV, ε₁ is negative for one polarisation and positive for another. But to count as hyperbolic it has to be larger in size than ε₂ in both, and no such range is 0.05 eV wide. Within that stretch it comes nearest at 0.44 eV, where ε is −247 + 158i across c and 65 + 280i along c."]}, "run_times": {"this_property": ["r²SCAN single point with independent-particle optics (12 atoms, 324 k-points, 142 bands, k·p interpolation between the k-points): 3.0 min on 4 vCPUs (Intel Xeon)."]}}